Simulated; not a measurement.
{"formula": "MoGaGe", "space_group": "Fdd2", "property": "optical response and colour of a metal", "method": {"name": "r²SCAN", "program": "dft", "known_error": "In our tests on 21 metals, its reflectance near 633 nm missed the measured one by 4 percentage points in the median, but by 19 to 28 in copper, TiN and AuAl₂, and in an earlier test by 38 in VN."}, "notes": ["The spectrum is that of independent particles, without local fields or spin–orbit coupling. The free electrons' damping isn't calculated, but taken as 0.1 eV. The transitions between bands are smeared by 0.1 eV, and their lifetimes, which would smooth peaks and dips, are left out.", "A reflectance is a flat surface's at normal incidence, and the colour is that of its mirror reflection in daylight. They and ε are means over polarisations. The film is free-standing and has that mean ε, and the sunlight is AM1.5G. The sphere is far smaller than the wavelength, and a value for a range is a mean over photon energy. The dip is the lowest clear local minimum from 390 to 750 nm, and its place is only rough.", "The lowest plasmon is taken as the first energy at which ε₁ rises through zero with an ε₂ under 2, or under 5 if that zero is sharp. The strongest peak of energy loss can lie far higher. Over 8 eV ε₁ often grazes zero, so the plasmon can be many eV wide, and another zero could have counted. Its energy hasn't been tested against measurement."], "caution": "The crystal's structure or ground state is in some doubt; see the notes after the results.", "structure": {"cell": {"a": 4.863, "b": 8.78, "c": 8.46}, "sites": [["Mo", "8a", 0, 0, 0], ["Ga", "8a", 0, 0, 0.3356], ["Ge", "8a", 0, 0, 0.6622]], "relaxed_in": "r²SCAN", "starting_structure": "a calculated one from the Alexandria database"}, "values": {"unscreened_plasma_energy_of_free_electrons_eV": 3.44, "least_unscreened_plasma_energy_over_polarisations_eV": 3.38, "polarisation_of_plasmon_and_onset": "none, as they are those of the mean ε", "lowest_plasmon_eV": 19.02, "interband_onset_eV": null, "reflectance_percent": {"450 nm": 42, "550 nm": 50, "633 nm": 50, "650 nm": 51}, "permittivity_at_633_nm": {"ε1": 12, "ε2": 23}, "dip_in_reflectance": {"wavelength_nm": 440, "reflectance_percent": 42}, "interband_ε2": {"0.5 eV": 5.0, "0.75 eV": 4.5, "1 eV": 5.8, "1.25 eV": 9.7, "1.5 eV": 21, "2 eV": 22, "3 eV": 14, "5 eV": 21}, "colour_CIELAB": {"L*": 76, "a*": -3, "b*": 7, "C*": 7}, "sunlight_absorbed_by_an_opaque_piece_percent": 52, "daylight_through_a_10_nm_film_percent": 20, "width_of_hyperbolic_range_eV": 0.0, "absorption_of_a_small_sphere_in_water_um2_per_um3": {"400 to 700 nm": 9.1, "700 to 1350 nm": 2.2}, "mean_interband_ε2_from_800_to_2500_nm": 8.7}, "ground_state": {"method": "r²SCAN", "program": "dft", "energy_above_hull_meV_per_atom": 31, "magnetic_order": "none"}, "notes_on_the_results": {"notes": ["The free electrons' plasma energy is 3.44 eV (3.4 along a, 3.4 along b and 3.5 along c). The mean ε₁ first rises through zero at 0.67 eV, but with an ε₂ of 8.3 that is too damped to count as a plasmon. The lowest zero that is sharp, or has little loss, is the plasmon at 19.02 eV.", "Up to 8 eV, the mean ε₂ of the transitions between bands has local peaks of 28 at 1.7 eV and 24 at 4.3 eV. It is already over 1 at 0.3 eV, the lowest energy that is looked at, so no onset is given. A clear window, in which it stays under 1 just above the plasmon, is looked for only where the plasmon lies under 5 eV.", "At 633 nm, depending on the polarisation, it reflects 57% along a, 47% along b and 47% along c, a contrast of 9 points by the unrounded values.", "Between 0.5 and 5 eV, a small sphere of it in water absorbs with its most prominent peak at 0.64 eV, where its cross-section for each volume is 6.7 μm² per μm³ and ε is −3.2 + 6.8i for the polarisation that absorbs most. By 5 eV that cross-section has risen further, to 25. The sphere's plasmon needs ε₁ near −3.5 and a small ε₂.", "From 4.87 eV to 5.41 eV, ε₁ is negative for one polarisation and positive for another, and that is the widest of several such stretches. But to count as hyperbolic it has to be larger in size than ε₂ in both, and no such range is 0.05 eV wide. Within that stretch it comes nearest at 5.06 eV, where ε is −1.4 + 17i along a, −2.5 + 25i along b and 1.8 + 19i along c.", "The remaining notes are on the crystal's structure and ground state.", "Another structure of this formula, one built by analogy with a form of MoAlGe, in space group P3_212, lies 11 meV per atom below the crystal."]}, "run_times": {"this_property": ["r²SCAN single point with independent-particle optics (6 atoms, 9×9×9 k-mesh, 81 bands, k·p interpolation between the k-points): 2.3 min on 4 vCPUs (Intel Xeon)."]}}